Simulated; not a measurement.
{"title": "In(CH₃)₃(g) → In(CH₃)₂* + CH₃*, at two bonded surface atoms (bare In and bare As) on InAs(110)", "sort": "dissociative adsorption", "process": "epitaxy on InAs from the vapour, or its doping, pretreatment or contamination", "equation": "In(CH₃)₃(g) → In(CH₃)₂* + CH₃*", "surface": "InAs(110): unreconstructed, and the face of cleavage rather than the usual one of growth. It is clean. The site is two bonded surface atoms (In and As), which are bare. In the equation, * marks a group on the surface.", "molecules": ["trimethylindium"], "series": [{"series": "dissociative adsorption, as the crystal changes (reaction: In(CH₃)₃(g) → In(CH₃)₂* + CH₃*; face: (110); cover of the other sites: none; site: two bonded surface atoms)", "what_changes": "the crystal", "here": "InAs, at two bonded surface atoms (bare In and bare As)"}, {"series": "dissociative adsorption, as the reaction changes (crystal: InAs; face: (110); cover of the other sites: none; at two bonded surface atoms (bare In and bare As))", "what_changes": "the reaction", "here": "In(CH₃)₃(g) → In(CH₃)₂* + CH₃*"}, {"series": "dissociative adsorption, as the face changes (reaction: In(CH₃)₃(g) → In(CH₃)₂* + CH₃*; crystal: InAs; cover of the other sites: none)", "what_changes": "the face", "here": "(110), at two bonded surface atoms (bare In and bare As)"}], "method": {"slab": "The slab has 5 atomic layers, and was built at the bulk's r²SCAN+rVV10 lattice constants. Its lowest layer is held, as is the underside's ending of H. The top's reconstruction and cover were chosen, and weren't tested against others. For this record DFT relaxed all but the 24 held atoms of the slab's 72 (In₃₀As₃₀H₁₂), in a periodic cell of 12.90 by 12.17 Å at 90° (1.57 nm²) that is 27.5 Å high.", "dft": "Plane-wave PAW DFT in our DFT code, with a cutoff of 510 eV (around which the plane waves fade out), a 2×2 mesh of k-points shifted from Γ by 0.5 and 0.5 of a step, Gaussian smearing of 0.02 eV and a dipole correction. Each gas is one molecule in a box, at the same cutoff. Structures were converged on r²SCAN+rVV10's own forces, to 0.03 eV/Å unless a doubt says otherwise, by our optimiser, in which a learned potential only chooses the next point. Each energy is then a single point with a search for lower electronic states, magnetic ones included. The values in HSE06-D3(BJ), rev-vdW-DF2, RPBE and ωB97M-V are such single points on r²SCAN+rVV10's structures, and not those methods' own minima or saddles. RPBE has no dispersion term, so can put a state that dispersion binds, as it does a large adsorbed molecule, far too high.", "search": "Paths were searched with the potential PET-MAD (PET-MAD-S 1.6, learned from r²SCAN without spin), with D3(BJ) added. From 2 choices of reacting atoms it relaxed 105 poses with the bonds half made, tried to climb from 16 of them to saddles, and drove the bonds from 10 other starts, and found 12 paths, repeats included. The choices were of these sorts: In(CH₃)₂ goes to the In atom and CH₃ to the As atom; In(CH₃)₂ goes to the As atom and CH₃ to the In atom. 2 of the lowest paths were then tried in DFT. The record gives one that runs downhill from the gas if there is one, and otherwise the lowest, preferring those without side reactions. A lower path, or another reaction altogether, may exist. Any barrier between the gas and the path's start wasn't searched for in DFT.", "zero_point_terms": "They are harmonic, from the vibrations of 19 atoms at and around the reacting bonds, with all the others held. Each is for r²SCAN+rVV10's own states, and needn't suit a method whose value is between others.", "warnings": "The optimiser's points go through the program's interface for dynamics, which can warn of a trajectory's energy whenever the search jumps to an unrelated structure. A real change of electronic state at a given structure shows against its single point, and is then listed as a doubt."}, "known_errors": ["This sort of step missed our check against measurements. Against 3 measured activation energies of hydrides' and HCl's sticking on Si(001) and Ge(001), with zero-point terms added and the lowest of our mechanisms for each, r²SCAN+rVV10 was off by 0.33 eV on average (98% of their mean size), and too low in each. On the same structures the error was 0.26 eV (77%) in HSE06-D3(BJ), 0.21 eV (62%) in rev-vdW-DF2, 0.19 eV (57%) in RPBE. An apparent activation energy of sticking is only a rough measure of the saddle's energy from the gas.", "In 94 random steps of this kind, a second search with two to four times the tries found a path more than 0.1 eV lower, or one with no barrier, in 6, where barriers averaged 1.0 eV. Six slower ones hadn't ended, and neither search can find a mechanism that wasn't among its routes.", "On our structures, mostly of non-metals, VASP's single points repeated 133 of r²SCAN+rVV10's barriers to 0.008 eV on average (1% of their mean size), and 159 reaction energies to 0.012 eV (1%). A finer k-mesh moved such values by under 0.01 eV on average (under 1%), and by 0.17 eV at most.", "Energies are electronic ones, extrapolated to no smearing, with no zero-point, thermal or entropy terms and no spin–orbit coupling. They hold for this slab and coverage, and the slab's size wasn't varied for this case."], "reacting_bonds": {"site_and_mechanism": "In(CH₃)₂ goes to the As atom and CH₃ to the In atom", "bonds_to_form": ["In73–As4", "C74–In8"], "bonds_to_break": ["In73–C74"]}, "outcome": "No barrier was found along this path. DFT followed it downhill to the reacted state. It starts 0.30 eV below the reactants apart, with the gas's nearest atom 3.6 Å from one of the surface's. The gas can also stay whole, as the adsorbed complex, and the barrier from that is unknown.", "values": [{"quantity": "barrier from the path's start to its end", "definition": "No saddle was found, in r²SCAN+rVV10. The other methods didn't test that.", "eV": {"r²SCAN+rVV10": 0.0}}, {"quantity": "adsorption energy", "definition": "The energy of the adsorbed complex less that of the reactants apart. It's negative where the gas binds, before it reacts. Only places near the reacting sites were searched.", "eV": {"r²SCAN+rVV10": -1.26, "HSE06-D3(BJ)": -1.39, "rev-vdW-DF2": -0.96, "RPBE": 0.01, "ωB97M-V": -1.21}, "agreement": "The slab's 4 methods with dispersion agree on the sign, and span 0.43 eV, or 34% of r²SCAN+rVV10's value.", "zero_point_term_to_add_eV": {"r²SCAN+rVV10": 0.04}}, {"quantity": "reaction energy", "definition": "The energy of the path's end less that of the reactants apart. It's negative where the step releases energy. The product is the minimum in which this path ends, and may not be the lowest.", "eV": {"r²SCAN+rVV10": -1.51, "HSE06-D3(BJ)": -1.72, "rev-vdW-DF2": -1.21, "RPBE": -0.17, "ωB97M-V": -1.58}, "agreement": "The slab's 4 methods with dispersion agree on the sign, and span 0.51 eV, or 34% of r²SCAN+rVV10's value. RPBE, without dispersion, has the same sign as r²SCAN+rVV10.", "zero_point_term_to_add_eV": {"r²SCAN+rVV10": 0.05}}], "states": {"about": "All of these are r²SCAN+rVV10's, unless a key names another method. An atom's number is its place in the cell, and a bonded neighbour is any atom within about 1.3 times the sum of the covalent radii, which at a saddle can be a mere contact. Energies count from the surface before the step, with any arriving gas far away. A slab's gap and edges are those of the whole thin slab at its k-points, surface states and underside included, so they aren't the material's own. Those points omit Γ, so they can overstate even the slab's gap, and serve only to compare states. Where a molecule has no bound empty level, its LUMO is a state of its box. The dipole is the whole cell's, and is positive where its positive end is on top.", "in_order": [{"state": "the surface before the step", "is": "a minimum", "bonded_neighbours_Å": {"As4": "In7 2.61, In8 2.61, In16 2.65", "In8": "As20 2.60, As5 2.61, As4 2.61"}, "bader_charges_e": {"As4": -0.68, "In8": 0.74}, "gap_eV": {"r²SCAN+rVV10": 1.79, "HSE06-D3(BJ)": 2.13}, "band_edges_from_the_vacuum_eV": {"r²SCAN+rVV10": {"highest_filled": -5.36, "lowest_empty": -3.57}, "HSE06-D3(BJ)": {"highest_filled": -5.51, "lowest_empty": -3.38}}, "dipole_e_Å": 0.12}, {"state": "the arriving gas", "is": "a molecule of InC₃H₉", "lengths_Å": {"In73–C74": 2.17}, "bonded_neighbours_Å": {"In73": "C82 2.17, C78 2.17, C74 2.17", "C74": "H76 1.09, H77 1.09, H75 1.09, In73 2.17"}, "bader_charges_e": {"In73": 1.23, "C74": -0.38}, "homo_lumo_gap_eV": {"r²SCAN+rVV10": 4.76, "HSE06-D3(BJ)": 5.4}}, {"state": "the adsorbed complex", "is": "a minimum off the path, the lowest that was found with the gas whole, which may lie at another site", "energy_eV": -1.26, "lengths_Å": {"In73–C74": 2.22, "In73–As4": 2.81, "H77–In1": 2.43}, "bonded_neighbours_Å": {"In1": "As12 2.62, As10 2.62, As13 2.63", "As4": "In7 2.62, In8 2.62, In16 2.67, In73 2.81", "In73": "C78 2.16, C82 2.22, C74 2.22, As4 2.81", "C74": "H76 1.09, H75 1.09, H77 1.10, In73 2.22", "H77": "C74 1.10"}, "bader_charges_e": {"In1": 0.82, "As4": -0.84, "In73": 1.22, "C74": -0.41, "H77": -0.04, "sum over the atoms from the gas": -0.08}, "gap_eV": {"r²SCAN+rVV10": 1.83, "HSE06-D3(BJ)": 2.18}, "dipole_e_Å": 0.19}, {"state": "the path's start", "is": "no minimum, but the point from which DFT's free relaxation began, as the potential's search placed it", "energy_eV": -0.3, "lengths_Å": {"In73–As4": 4.46, "C74–In8": 4.25, "In73–C74": 2.17}}, {"state": "the path's end", "is": "a minimum", "energy_eV": -1.51, "lengths_Å": {"In73–As4": 2.61, "C74–In8": 2.17, "In73–C74": 5.36}, "bonded_neighbours_Å": {"As4": "In73 2.61, In7 2.62, In16 2.66, In8 2.76", "In8": "C74 2.17, As5 2.64, As20 2.66, As4 2.76", "In73": "C82 2.16, C78 2.17, As4 2.61", "C74": "H75 1.09, H76 1.09, H77 1.09, In8 2.17"}, "bader_charges_e": {"As4": -0.87, "In8": 0.96, "In73": 1.1, "C74": -0.37, "sum over the atoms from the gas": -0.03}, "gap_eV": {"r²SCAN+rVV10": 1.84, "HSE06-D3(BJ)": 2.19}, "dipole_e_Å": 0.41}]}, "structures": {"about": "Positions in Å of the reacting groups and the atoms that hold them, with the vacuum along +z. The slab is periodic in its plane, so two bonded atoms may be printed a cell apart. The minima and saddles are r²SCAN+rVV10's.", "the path's start": "As4 2.16 4.29 16.33; As5 6.46 4.26 16.30; In7 0.00 5.57 15.61; In8 4.31 5.57 15.61; In16 2.16 2.97 14.00; As20 4.31 7.52 13.88; In73 2.25 6.24 20.34; C74 4.09 7.10 19.57; H75 4.41 7.87 20.28; H76 4.89 6.36 19.50; H77 3.95 7.58 18.60; C78 2.35 4.84 22.00; H79 2.53 5.40 22.92; H80 1.43 4.28 22.11; H81 3.18 4.14 21.88; C82 0.32 7.00 19.71; H83 -0.44 6.21 19.65; H84 -0.02 7.71 20.46; H85 0.37 7.53 18.75", "the path's end": "As4 2.22 4.47 15.98; As5 6.47 4.22 16.31; In7 -0.13 5.54 15.54; In8 4.52 5.98 16.15; In16 2.18 2.96 13.80; As20 4.32 7.44 13.93; In73 2.05 2.31 17.44; C74 4.20 7.20 17.92; H75 3.23 7.70 17.85; H76 4.22 6.57 18.81; H77 4.99 7.95 17.99; C78 3.98 1.56 18.08; H79 4.30 2.13 18.96; H80 3.92 0.50 18.36; H81 4.74 1.72 17.31; C82 0.12 1.58 18.08; H83 -0.63 1.68 17.29; H84 0.18 0.55 18.43; H85 -0.22 2.21 18.91"}, "run_times": ["relaxations with the learned potential PET-MAD and D3(BJ) (72 atoms): 22 s on 8 vCPUs (AMD EPYC).", "search for the step's paths with the learned potential PET-MAD and D3(BJ) (85 atoms): 2,149 s on 16 vCPUs (AMD EPYC).", "r²SCAN+rVV10 relaxation in our DFT code, with the learned potential PET-MAD choosing the steps, 4 runs (72 to 85 atoms): 62 to 685 s each on 16 vCPUs (AMD EPYC, Intel Xeon).", "r²SCAN+rVV10 single point in our DFT code, with a search for lower electronic states, 6 runs (72 to 85 atoms): 103 to 223 s each on 16 vCPUs (AMD EPYC).", "r²SCAN+rVV10 relaxation of a molecule in our DFT code, with the learned potential PET-MAD choosing the steps (13 atoms): 17 s on 8 vCPUs (AMD EPYC).", "r²SCAN+rVV10 single point of a molecule in our DFT code, with a search for lower electronic states (13 atoms): 26 s on 8 vCPUs (AMD EPYC).", "r²SCAN+rVV10 search for saddles and their ends in our DFT code, with the learned potential PET-MAD choosing the steps (85 atoms): 5,493 s on 16 vCPUs (Intel Xeon).", "rev-vdW-DF2 single point of a molecule in our DFT code, with a search for lower electronic states (13 atoms): 21 s on 8 vCPUs (AMD EPYC).", "RPBE single point of a molecule in our DFT code, with a search for lower electronic states (13 atoms): 12 s on 8 vCPUs (AMD EPYC).", "HSE06-D3(BJ) single point of a molecule in our DFT code, with a search for lower electronic states (13 atoms): 28 s on 8 vCPUs (AMD EPYC).", "ωB97M-V single point of a molecule in our DFT code, with a search for lower electronic states (13 atoms): 71 s on 8 vCPUs (AMD EPYC).", "rev-vdW-DF2 single point in our DFT code, with a search for lower electronic states (72 atoms): 68 s on 16 vCPUs (AMD EPYC).", "RPBE single point in our DFT code, with a search for lower electronic states (72 atoms): 62 s on 16 vCPUs (AMD EPYC).", "HSE06-D3(BJ) single point in our DFT code, with a search for lower electronic states (72 atoms): 30 s on one H200.", "ωB97M-V single point in our DFT code, with a search for lower electronic states (72 atoms): 80 s on one H200.", "rev-vdW-DF2 single points on 2 structures in our DFT code, with a search for lower electronic states (85 atoms): 209 s on 16 vCPUs (AMD EPYC).", "RPBE single points on 2 structures in our DFT code, with a search for lower electronic states (85 atoms): 212 s on 16 vCPUs (AMD EPYC).", "HSE06-D3(BJ) single points on 2 structures in our DFT code, with a search for lower electronic states (85 atoms): 56 s on one H100.", "ωB97M-V single points on 2 structures in our DFT code, with a search for lower electronic states (85 atoms): 175 s on one H100.", "r²SCAN+rVV10 force constants by finite differences in our DFT code, 3 runs (72 to 85 atoms): 476 to 3,365 s each on 16 vCPUs (AMD EPYC, Intel Xeon).", "r²SCAN+rVV10 force constants by finite differences in our DFT code (13 atoms): 400 s on 8 vCPUs (AMD EPYC)."]}